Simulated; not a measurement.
{"formula": "FeHfCl6", "space_group": "C2/c", "property": "electric field gradients and quadrupole couplings", "method": {"name": "r²SCAN+U+rVV10 (U = 2.5 eV on Fe)", "program": "dft", "known_error": "In our tests on 74 crystals, none a known magnet or with a U, 83 quadrupole couplings lay typically 10% from the measured ones, but small ones can be far off, and in four salts with nearly degenerate d orbitals Fe's Mössbauer splittings were mostly 1.6 to 3 times too large."}, "notes": ["The gradients are for atoms at rest. Vzz is the tensor's principal value of largest size. A coupling is the size of eQVzz/h, for the isotope's tabulated quadrupole moment Q (Stone, IAEA, INDC(NDS)-0833, 2021). A site's number counts its element's sites in the structure's order.", "Spin–orbit coupling is left out, which can move the gradients at and beside Hf. In our tests it moved some heavy elements' by next to nothing, and Bi's in Bi₂Se₃ by over half.", "The gradients are those of the magnetic state, whose order, uneven filling of the orbitals or slight distortion can give a site a gradient or an asymmetry that the structure's symmetry forbids. Where it makes a site's atoms differ, the largest is given. An NQR line leaves out the hyperfine field of that order, which would split it.", "The remaining notes are on the crystal's structure and ground state.", "The crystal's structure is within 0.1 Å of space group P-31c.", "In our tests on five chlorides and bromides, the gap in r²SCAN with a U was up to 1.5 eV too narrow.", "r²SCAN+U+rVV10 can choose the wrong magnetic order, or give one to a crystal that really has none.", "With a U, an order of the d orbitals can distort a crystal far more than it really does."], "caution": "The crystal's structure or ground state is in some doubt; see the notes after the results.", "values": {"sites": {"Fe": {"Vzz_1e21_V_per_m2": 20.0, "asymmetry": 0.08}, "Hf": {"Vzz_1e21_V_per_m2": 1.95, "asymmetry": 0.06, "isotope": "177Hf", "quadrupole_coupling_size_MHz": 159, "highest_NQR_line_MHz": 34.1}, "Cl1": {"Vzz_1e21_V_per_m2": -6.71, "asymmetry": 0.39, "Vzz_axis": "at 89° to its shortest bond (to Hf)", "isotope": "35Cl", "quadrupole_coupling_size_MHz": 13.3, "highest_NQR_line_MHz": 6.79}, "Cl2": {"Vzz_1e21_V_per_m2": -6.26, "asymmetry": 0.38, "Vzz_axis": "at 86° to its shortest bond (to Hf)", "isotope": "35Cl", "quadrupole_coupling_size_MHz": 12.4, "highest_NQR_line_MHz": 6.33}, "Cl3": {"Vzz_1e21_V_per_m2": -6.54, "asymmetry": 0.41, "Vzz_axis": "at 89° to its shortest bond (to Hf)", "isotope": "35Cl", "quadrupole_coupling_size_MHz": 12.9, "highest_NQR_line_MHz": 6.63}}}, "structure": {"cell": {"a": 6.262, "b": 10.839, "c": 11.688, "beta": 90.21}, "sites": [["Fe", "4e", 0, 0.0005, 0.25], ["Hf", "4e", 0, 0.3363, 0.25], ["Cl", "8f", 0.1467, 0.1691, 0.3695], ["Cl", "8f", 0.1721, 0.4893, 0.3724], ["Cl", "8f", 0.1773, 0.1581, 0.8695]], "relaxed_in": "r²SCAN+U+rVV10 (U = 2.5 eV on Fe)", "starting_structure": "a measured one from the Crystallography Open Database"}, "ground_state": {"method": "r²SCAN+U+rVV10", "program": "dft", "energy_above_hull_meV_per_atom": 0, "magnetic_order": "antiferromagnetic", "kind_of_order_is_decided_in_this_method": false}, "notes_on_the_results": {"notes": ["By Löwdin's projections, Cl1's p orbital along the axis of Vzz holds 1.88 electrons, and the two across it 1.78 each on average; Cl2's p orbital along the axis of Vzz holds 1.87 electrons, and the two across it 1.78 each on average; Cl3's p orbital along the axis of Vzz holds 1.87 electrons, and the two across it 1.78 each on average. These counts move charge from anions to cations, so they compare only between sites with like neighbours, and to about 0.03 electron. In our tests an imbalance of under 0.2 electron followed the gradient poorly.", "The remaining notes are on the crystal's structure and ground state.", "The crystal's relaxation began in space group P-31c with 16 atoms in the primitive cell, and didn't keep that symmetry.", "The magnetic order is undecided, since the lowest states are too close to rank with confidence.", "The electrons with a U may settle in several states, and this is the lowest that a search found in this cell."]}, "run_times": {"this_property": ["r²SCAN+U+rVV10 single point with electric field gradients (16 atoms, 108 k-points, spin-polarised): 52 s on 16 vCPUs (AMD EPYC).", "r²SCAN+U+rVV10 single point (16 atoms, 108 k-points, spin-polarised): 58 s on 16 vCPUs (AMD EPYC).", "Together these used 29 vCPU-minutes."]}}